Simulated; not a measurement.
{"material": "monolayer PtSe₂ on Ru(10-11)", "family": "contacts to monolayer semiconductors", "design": {"channel": "PtSe2", "contact": "Ru", "face": "(10-11)"}, "system": "monolayer PtSe₂ on Ru(10-11)", "channel": "PtSe₂", "contact": "Ru", "contact_structure": "hcp", "contact_face": "(10-11)", "method": "One unstrained sheet on a slab of the contact, relaxed in r²SCAN+rVV10 by our DFT code, with 0.1 eV of Gaussian smearing, from a structure that the learned potential PET-MAD had chosen and relaxed. The free sheet's HSE06 band edges, with spin–orbit shifts from r²SCAN in VASP, are placed by the electrostatic potential at the sheet's innermost atoms. The values are the cells' weighted mean.", "check_against_measurements": {"summary": "Against published spectra of 18 monolayers on clean conductors (such as those of Bruix et al.), hole barriers were 0.20 eV off (root mean square, and 0.64 at worst), and the change from one channel to another 0.13 eV off, while three monolayer transistors' electron barriers (Xing et al. and Liu et al.) were 0.16 to 0.63 eV under the calculated ones. The change from one contact to another is much less sure: in those spectra it was 0.23 eV off, no better than predicting no change (0.20), and in devices, mostly of thicker flakes that were calculated as one sheet, it was 0.34 eV off against 0.42, a gain that rests on one laboratory's series, with only 5 of 14 large calculated changes measured at half their size or more. One more measured contact gave no result, as its relaxation didn't settle. A later comparison, with one spectrum each of MoSSe, WSSe, PtTe₂, phosphorene, arsenene and PbI₂ (such as that of Sakano et al.), was worse: their hole barriers were 0.38 eV off (0.73 for phosphorene), and a change of channel 0.41 eV, against 0.73 for predicting none. Beyond those, only the dichalcogenides of Mo and W, PtSe₂, InSe and GaSe were compared. The other properties, the metallic compounds and most of the other contacts weren't.", "properties": {"electron barrier": {"bar": "missed, with an error of 0.23 eV in a change of contact in spectra, against 0.20 for predicting no change, though it met the bar in devices and, over all the spectra, for a change of channel", "least_change_taken_as_resolved": "0.45 eV"}, "hole barrier": {"bar": "missed, with an error of 0.23 eV in a change of contact in spectra, against 0.20 for predicting no change, though it met the bar in devices and, over all the spectra, for a change of channel", "least_change_taken_as_resolved": "0.45 eV"}}, "failed": {"a barrier's change between two contacts, against spectra": "an error in a change of 0.23 eV, against a bar of 0.40 and 0.20 for predicting no change, though it beat that against devices"}}, "limits": "This is an ideal, clean and static contact to an undoped sheet, unlike a metal that is evaporated straight onto one. The free sheet's edges are moved rigidly, which leaves out the contact's screening of the gap and the mixing of their states. Barriers read from transistors can be far lower. Only pure Fe, Co and Ni have spin, and no charge density wave is looked for, though a contact's free top layer can relax into one. The sheet can shift one thin slab's work function by up to about 0.3 eV.", "caution": "Some of these results are doubtful; see the notes after them.", "definitions": "The electron barrier is the sheet's conduction edge less the Fermi level, and the hole barrier the Fermi level less its valence edge. The spacing is between the two facing planes of atoms. The work of separation parts the two without letting either relax.", "free_sheet": {"structure": "1T", "lattice_A": [3.684, 3.684], "ionisation_energy_eV": 5.874, "electron_affinity_eV": 4.133}, "values": {"electron_barrier_eV": 1.202, "hole_barrier_eV": 0.539, "work_function_of_slab_underside_eV": 5.04, "vacuum_level_change_on_adding_sheet_eV": 0.036, "rigid_work_of_separation_J_per_m2": 2.145, "spacing_between_outer_planes_A": 2.024}, "cells": [{"contact_thickness": "10 planes", "contact_strains": [0.0248, -0.0135], "area_A2": 105.81, "weight": 0.5, "values": {"electron_barrier_eV": 1.214, "hole_barrier_eV": 0.528, "work_function_of_slab_underside_eV": 5.057, "vacuum_level_change_on_adding_sheet_eV": 0.021, "rigid_work_of_separation_J_per_m2": 2.145, "spacing_between_outer_planes_A": 2.02}, "largest_force_eV_per_A": 0.018, "structure_from_learned_potential": {"cell_A": [[11.053, 0.0, 0.0], [-5.527, 9.572, 0.0], [0.0, 0.0, 27.518]], "symbols": ["Pt", "Se", "Se", "Pt", "Se", "Se", "Pt", "Se", "Se", "Pt", "Se", "Se", "Pt", "Se", "Se", "Pt", "Se", "Se", "Pt", "Se", "Se", "Pt", "Se", "Se", "Pt", "Se", "Se", "Ru", "Ru", "Ru", "Ru", "Ru", "Ru", "Ru", "Ru", "Ru", "Ru", "Ru", "Ru", "Ru", "Ru", "Ru", "Ru", "Ru", "Ru", "Ru", "Ru", "Ru", "Ru", "Ru", "Ru", "Ru", "Ru", "Ru", "Ru", "Ru", "Ru", "Ru", "Ru", "Ru", "Ru", "Ru", "Ru", "Ru", "Ru", "Ru", "Ru", "Ru", "Ru", "Ru", "Ru", "Ru", "Ru", "Ru", "Ru", "Ru", "Ru", "Ru", "Ru", "Ru", "Ru", "Ru", "Ru", "Ru", "Ru", "Ru", "Ru", "Ru", "Ru", "Ru", "Ru", "Ru", "Ru", "Ru", "Ru", "Ru", "Ru", "Ru", "Ru", "Ru", "Ru", "Ru", "Ru", "Ru", "Ru", "Ru", "Ru"], "positions_A": [[0.841, 3.954, 18.768], [0.853, 6.039, 20.285], [2.705, 4.973, 17.528], [-0.957, 7.153, 18.931], [-0.758, 9.11, 20.518], [0.902, 8.235, 17.738], [-2.8, 10.318, 18.893], [-2.92, 12.425, 20.163], [-0.931, 11.322, 17.701], [4.597, 3.942, 18.88], [4.659, 6.087, 20.163], [6.405, 5.034, 17.373], [2.755, 7.122, 18.94], [2.836, 9.281, 20.253], [4.568, 8.138, 17.38], [0.908, 10.322, 19.038], [0.961, 12.525, 20.201], [2.604, 11.333, 17.275], [8.245, 3.947, 18.688], [8.218, 6.065, 20.132], [10.136, 5.206, 17.359], [6.433, 7.144, 18.711], [6.378, 9.279, 20.052], [8.401, 8.289, 17.45], [4.545, 10.312, 18.696], [4.527, 12.426, 20.01], [6.237, 11.533, 16.974], [4.899, 1.248, 15.376], [3.535, 3.649, 15.432], [0.062, 0.02, 15.422], [2.14, 6.028, 15.377], [-1.3, 2.443, 15.423], [0.755, 8.415, 15.38], [-2.683, 4.822, 15.501], [-4.064, 7.237, 15.48], [7.144, 2.516, 15.076], [5.767, 4.922, 15.069], [2.309, 1.36, 15.071], [4.372, 7.315, 15.079], [0.939, 3.712, 15.046], [8.49, 0.139, 15.086], [-0.438, 6.097, 15.078], [-1.835, 8.532, 15.096], [6.487, 0.554, 13.431], [5.105, 2.948, 13.431], [-3.876, 8.93, 13.431], [3.724, 5.341, 13.431], [0.269, 1.751, 13.431], [2.342, 7.734, 13.431], [-1.112, 4.144, 13.431], [-2.494, 6.537, 13.431], [8.72, 1.843, 13.081], [7.338, 4.236, 13.081], [3.884, 0.647, 13.081], [5.956, 6.63, 13.081], [2.502, 3.04, 13.081], [4.574, 9.023, 13.081], [1.12, 5.433, 13.081], [-0.261, 7.826, 13.081], [2.611, 9.485, 11.358], [6.756, 2.305, 11.358], [-2.224, 8.288, 11.358], [5.375, 4.698, 11.358], [1.92, 1.109, 11.358], [3.993, 7.092, 11.358], [0.539, 3.502, 11.358], [-0.843, 5.895, 11.358], [-0.683, 1.201, 11.015], [-2.064, 3.594, 11.015], [5.535, 0.005, 11.015], [-3.446, 5.988, 11.015], [4.153, 2.398, 11.015], [-4.828, 8.381, 11.015], [2.771, 4.791, 11.015], [1.39, 7.184, 11.015], [4.262, 8.843, 9.279], [8.408, 1.663, 9.279], [-0.573, 7.646, 9.279], [7.026, 4.056, 9.279], [3.572, 0.467, 9.279], [5.644, 6.45, 9.279], [2.19, 2.86, 9.279], [0.808, 5.253, 9.279], [0.968, 0.559, 8.964], [-0.413, 2.952, 8.964], [1.659, 8.935, 8.964], [-1.795, 5.345, 8.964], [5.804, 1.756, 8.964], [-3.177, 7.738, 8.964], [4.422, 4.149, 8.964], [3.041, 6.542, 8.964], [5.914, 8.2, 7.285], [10.059, 1.021, 7.285], [1.078, 7.004, 7.285], [8.677, 3.414, 7.285], [-0.304, 9.397, 7.285], [7.295, 5.807, 7.285], [3.841, 2.218, 7.285], [2.459, 4.611, 7.285], [-2.907, 9.489, 7.0], [1.238, 2.31, 7.0], [3.31, 8.293, 7.0], [-0.144, 4.703, 7.0], [7.455, 1.114, 7.0], [-1.526, 7.096, 7.0], [6.074, 3.507, 7.0], [4.692, 5.9, 7.0]]}, "structure_after_dft": {"cell_A": [[11.053, 0.0, 0.0], [-5.527, 9.572, 0.0], [0.0, 0.0, 27.518]], "symbols": ["Pt", "Se", "Se", "Pt", "Se", "Se", "Pt", "Se", "Se", "Pt", "Se", "Se", "Pt", "Se", "Se", "Pt", "Se", "Se", "Pt", "Se", "Se", "Pt", "Se", "Se", "Pt", "Se", "Se", "Ru", "Ru", "Ru", "Ru", "Ru", "Ru", "Ru", "Ru", "Ru", "Ru", "Ru", "Ru", "Ru", "Ru", "Ru", "Ru", "Ru", "Ru", "Ru", "Ru", "Ru", "Ru", "Ru", "Ru", "Ru", "Ru", "Ru", "Ru", "Ru", "Ru", "Ru", "Ru", "Ru", "Ru", "Ru", "Ru", "Ru", "Ru", "Ru", "Ru", "Ru", "Ru", "Ru", "Ru", "Ru", "Ru", "Ru", "Ru", "Ru", "Ru", "Ru", "Ru", "Ru", "Ru", "Ru", "Ru", "Ru", "Ru", "Ru", "Ru", "Ru", "Ru", "Ru", "Ru", "Ru", "Ru", "Ru", "Ru", "Ru", "Ru", "Ru", "Ru", "Ru", "Ru", "Ru", "Ru", "Ru", "Ru", "Ru", "Ru"], "positions_A": [[0.842, 3.992, 18.733], [0.832, 6.042, 20.217], [2.686, 5.054, 17.517], [-0.958, 7.21, 18.888], [-1.062, 9.297, 20.3], [0.913, 8.31, 17.734], [-2.831, 10.399, 18.797], [-2.935, 12.488, 20.137], [-0.914, 11.406, 17.657], [4.598, 4.02, 18.846], [4.675, 6.154, 20.125], [6.417, 5.098, 17.335], [2.748, 7.192, 18.941], [2.832, 9.346, 20.227], [4.562, 8.207, 17.353], [0.89, 10.396, 19.038], [0.956, 12.625, 20.163], [2.659, 11.435, 17.306], [8.235, 4.02, 18.685], [8.212, 6.118, 20.086], [10.151, 5.224, 17.342], [6.426, 7.2, 18.687], [6.386, 9.302, 20.046], [8.404, 8.321, 17.392], [4.536, 10.354, 18.74], [4.514, 12.501, 20.014], [6.384, 11.462, 17.122], [4.869, 1.237, 15.355], [3.507, 3.629, 15.392], [0.025, 0.024, 15.402], [2.117, 6.01, 15.347], [-1.34, 2.413, 15.373], [0.738, 8.396, 15.371], [-2.718, 4.803, 15.466], [-4.092, 7.213, 15.472], [7.112, 2.492, 15.065], [5.732, 4.91, 15.038], [2.275, 1.333, 15.063], [4.348, 7.297, 15.059], [0.901, 3.687, 15.074], [8.467, 0.119, 15.066], [-0.476, 6.095, 15.061], [-1.856, 8.506, 15.068], [6.487, 0.554, 13.431], [5.105, 2.948, 13.431], [-3.876, 8.93, 13.431], [3.724, 5.341, 13.431], [0.269, 1.751, 13.431], [2.342, 7.734, 13.431], [-1.112, 4.144, 13.431], [-2.494, 6.537, 13.431], [8.72, 1.843, 13.071], [7.338, 4.236, 13.071], [3.884, 0.647, 13.071], [5.956, 6.63, 13.071], [2.502, 3.04, 13.071], [4.574, 9.023, 13.071], [1.12, 5.433, 13.071], [-0.261, 7.826, 13.071], [2.611, 9.485, 11.368], [6.756, 2.305, 11.368], [-2.224, 8.288, 11.368], [5.375, 4.698, 11.368], [1.92, 1.109, 11.368], [3.993, 7.092, 11.368], [0.539, 3.502, 11.368], [-0.843, 5.895, 11.368], [-0.683, 1.201, 11.023], [-2.064, 3.594, 11.023], [5.535, 0.005, 11.023], [-3.446, 5.988, 11.023], [4.153, 2.398, 11.023], [-4.828, 8.381, 11.023], [2.771, 4.791, 11.023], [1.39, 7.184, 11.023], [4.262, 8.843, 9.3], [8.408, 1.663, 9.3], [-0.573, 7.646, 9.3], [7.026, 4.056, 9.3], [3.572, 0.467, 9.3], [5.644, 6.45, 9.3], [2.19, 2.86, 9.3], [0.808, 5.253, 9.3], [0.968, 0.559, 8.969], [-0.413, 2.952, 8.969], [1.659, 8.935, 8.969], [-1.795, 5.345, 8.969], [5.804, 1.756, 8.969], [-3.177, 7.738, 8.969], [4.422, 4.149, 8.969], [3.041, 6.542, 8.969], [5.914, 8.2, 7.327], [10.059, 1.021, 7.327], [1.078, 7.004, 7.327], [8.677, 3.414, 7.327], [-0.304, 9.397, 7.327], [7.295, 5.807, 7.327], [3.841, 2.218, 7.327], [2.459, 4.611, 7.327], [-2.907, 9.489, 7.038], [1.238, 2.31, 7.038], [3.31, 8.293, 7.038], [-0.144, 4.703, 7.038], [7.455, 1.114, 7.038], [-1.526, 7.096, 7.038], [6.074, 3.507, 7.038], [4.692, 5.9, 7.038]]}}, {"contact_thickness": "12 planes", "contact_strains": [0.0248, -0.0135], "area_A2": 105.81, "weight": 0.5, "values": {"electron_barrier_eV": 1.19, "hole_barrier_eV": 0.551, "work_function_of_slab_underside_eV": 5.022, "vacuum_level_change_on_adding_sheet_eV": 0.051, "rigid_work_of_separation_J_per_m2": 2.146, "spacing_between_outer_planes_A": 2.027}, "largest_force_eV_per_A": 0.039, "structure_from_learned_potential": {"cell_A": [[11.053, 0.0, 0.0], [-5.527, 9.572, 0.0], [0.0, 0.0, 29.566]], "symbols": ["Pt", "Se", "Se", "Pt", "Se", "Se", "Pt", "Se", "Se", "Pt", "Se", "Se", "Pt", "Se", "Se", "Pt", "Se", "Se", "Pt", "Se", "Se", "Pt", "Se", "Se", "Pt", "Se", "Se", "Ru", "Ru", "Ru", "Ru", "Ru", "Ru", "Ru", "Ru", "Ru", "Ru", "Ru", "Ru", "Ru", "Ru", "Ru", "Ru", "Ru", "Ru", "Ru", "Ru", "Ru", "Ru", "Ru", "Ru", "Ru", "Ru", "Ru", "Ru", "Ru", "Ru", "Ru", "Ru", "Ru", "Ru", "Ru", "Ru", "Ru", "Ru", "Ru", "Ru", "Ru", "Ru", "Ru", "Ru", "Ru", "Ru", "Ru", "Ru", "Ru", "Ru", "Ru", "Ru", "Ru", "Ru", "Ru", "Ru", "Ru", "Ru", "Ru", "Ru", "Ru", "Ru", "Ru", "Ru", "Ru", "Ru", "Ru", "Ru", "Ru", "Ru", "Ru", "Ru", "Ru", "Ru", "Ru", "Ru", "Ru", "Ru", "Ru", "Ru", "Ru", "Ru", "Ru", "Ru", "Ru", "Ru", "Ru", "Ru", "Ru", "Ru", "Ru", "Ru", "Ru", "Ru", "Ru", "Ru"], "positions_A": [[-0.983, 0.74, 20.749], [-1.001, 2.854, 22.063], [0.71, 1.96, 19.026], [-2.807, 3.947, 20.74], [-2.836, 6.065, 22.185], [-0.918, 5.204, 19.411], [-4.62, 7.145, 20.764], [-4.677, 9.28, 22.105], [-2.653, 8.289, 19.501], [2.726, 0.746, 20.945], [2.608, 2.853, 22.215], [4.594, 1.75, 19.752], [0.84, 3.953, 20.82], [0.851, 6.038, 22.336], [2.704, 4.973, 19.58], [-0.958, 7.152, 20.981], [-0.762, 9.11, 22.566], [0.901, 8.235, 19.788], [6.434, 0.749, 21.087], [6.488, 2.953, 22.251], [8.131, 1.76, 19.324], [4.597, 3.943, 20.931], [4.659, 6.087, 22.215], [6.405, 5.035, 19.424], [2.755, 7.122, 20.992], [2.832, 9.282, 22.305], [4.568, 8.14, 19.431], [4.899, 1.249, 17.427], [3.535, 3.65, 17.482], [0.062, 0.02, 17.472], [2.14, 6.029, 17.427], [-1.3, 2.443, 17.474], [0.756, 8.415, 17.43], [-2.684, 4.823, 17.55], [-4.064, 7.236, 17.528], [7.144, 2.517, 17.126], [5.766, 4.922, 17.12], [2.309, 1.36, 17.122], [4.372, 7.315, 17.13], [0.938, 3.712, 17.097], [8.49, 0.139, 17.136], [-0.438, 6.097, 17.129], [-1.835, 8.532, 17.147], [6.487, 0.554, 15.484], [5.105, 2.948, 15.484], [-3.876, 8.93, 15.484], [3.724, 5.341, 15.484], [0.269, 1.751, 15.484], [2.342, 7.734, 15.484], [-1.112, 4.144, 15.484], [-2.494, 6.537, 15.484], [8.72, 1.843, 15.133], [7.338, 4.236, 15.133], [3.884, 0.647, 15.133], [5.956, 6.63, 15.133], [2.502, 3.04, 15.133], [4.574, 9.023, 15.133], [1.12, 5.433, 15.133], [-0.261, 7.826, 15.133], [2.611, 9.485, 13.405], [6.756, 2.305, 13.405], [-2.224, 8.288, 13.405], [5.375, 4.698, 13.405], [1.92, 1.109, 13.405], [3.993, 7.092, 13.405], [0.539, 3.502, 13.405], [-0.843, 5.895, 13.405], [-0.683, 1.201, 13.058], [-2.064, 3.594, 13.058], [5.535, 0.005, 13.058], [-3.446, 5.988, 13.058], [4.153, 2.398, 13.058], [-4.828, 8.381, 13.058], [2.771, 4.791, 13.058], [1.39, 7.184, 13.058], [4.262, 8.843, 11.367], [8.408, 1.663, 11.367], [-0.573, 7.646, 11.367], [7.026, 4.056, 11.367], [3.572, 0.467, 11.367], [5.644, 6.45, 11.367], [2.19, 2.86, 11.367], [0.808, 5.253, 11.367], [0.968, 0.559, 11.018], [-0.413, 2.952, 11.018], [1.659, 8.935, 11.018], [-1.795, 5.345, 11.018], [5.804, 1.756, 11.018], [-3.177, 7.738, 11.018], [4.422, 4.149, 11.018], [3.041, 6.542, 11.018], [5.914, 8.2, 9.276], [10.059, 1.021, 9.276], [1.078, 7.004, 9.276], [8.677, 3.414, 9.276], [-0.304, 9.397, 9.276], [7.295, 5.807, 9.276], [3.841, 2.218, 9.276], [2.459, 4.611, 9.276], [-2.907, 9.489, 8.964], [1.238, 2.31, 8.964], [3.31, 8.293, 8.964], [-0.144, 4.703, 8.964], [7.455, 1.114, 8.964], [-1.526, 7.096, 8.964], [6.074, 3.507, 8.964], [4.692, 5.9, 8.964], [-3.489, 7.558, 7.286], [0.656, 0.379, 7.286], [2.729, 6.362, 7.286], [-0.725, 2.772, 7.286], [1.347, 8.755, 7.286], [-2.107, 5.165, 7.286], [5.492, 1.576, 7.286], [4.11, 3.969, 7.286], [-1.256, 8.847, 7.0], [2.889, 1.668, 7.0], [4.961, 7.651, 7.0], [1.507, 4.061, 7.0], [9.106, 0.471, 7.0], [0.126, 6.454, 7.0], [7.725, 2.864, 7.0], [6.343, 5.258, 7.0]]}, "structure_after_dft": {"cell_A": [[11.053, 0.0, 0.0], [-5.527, 9.572, 0.0], [0.0, 0.0, 29.566]], "symbols": ["Pt", "Se", "Se", "Pt", "Se", "Se", "Pt", "Se", "Se", "Pt", "Se", "Se", "Pt", "Se", "Se", "Pt", "Se", "Se", "Pt", "Se", "Se", "Pt", "Se", "Se", "Pt", "Se", "Se", "Ru", "Ru", "Ru", "Ru", "Ru", "Ru", "Ru", "Ru", "Ru", "Ru", "Ru", "Ru", "Ru", "Ru", "Ru", "Ru", "Ru", "Ru", "Ru", "Ru", "Ru", "Ru", "Ru", "Ru", "Ru", "Ru", "Ru", "Ru", "Ru", "Ru", "Ru", "Ru", "Ru", "Ru", "Ru", "Ru", "Ru", "Ru", "Ru", "Ru", "Ru", "Ru", "Ru", "Ru", "Ru", "Ru", "Ru", "Ru", "Ru", "Ru", "Ru", "Ru", "Ru", "Ru", "Ru", "Ru", "Ru", "Ru", "Ru", "Ru", "Ru", "Ru", "Ru", "Ru", "Ru", "Ru", "Ru", "Ru", "Ru", "Ru", "Ru", "Ru", "Ru", "Ru", "Ru", "Ru", "Ru", "Ru", "Ru", "Ru", "Ru", "Ru", "Ru", "Ru", "Ru", "Ru", "Ru", "Ru", "Ru", "Ru", "Ru", "Ru", "Ru", "Ru", "Ru", "Ru"], "positions_A": [[-0.822, 0.578, 20.741], [-0.87, 2.708, 22.043], [1.138, 1.628, 19.315], [-2.69, 3.816, 20.741], [-2.694, 5.922, 22.129], [-0.797, 4.996, 19.335], [-4.483, 7.003, 20.737], [-4.526, 9.096, 22.124], [-2.512, 8.14, 19.46], [2.865, 0.617, 20.904], [2.741, 2.754, 22.204], [4.772, 1.646, 19.756], [0.983, 3.78, 20.749], [0.98, 5.819, 22.211], [2.819, 4.836, 19.512], [-0.813, 6.994, 20.912], [-0.902, 9.077, 22.368], [1.034, 8.124, 19.76], [6.57, 0.622, 21.094], [6.637, 2.849, 22.236], [8.322, 1.636, 19.322], [4.735, 3.822, 20.931], [4.798, 5.978, 22.166], [6.527, 4.902, 19.394], [2.898, 7.003, 20.934], [3.005, 9.138, 22.238], [4.727, 8.012, 19.392], [4.873, 1.237, 17.416], [3.511, 3.617, 17.419], [0.026, 0.032, 17.485], [2.125, 6.017, 17.418], [-1.336, 2.418, 17.397], [0.744, 8.387, 17.416], [-2.72, 4.791, 17.489], [-4.087, 7.213, 17.517], [7.108, 2.482, 17.112], [5.732, 4.911, 17.095], [2.276, 1.33, 17.103], [4.357, 7.294, 17.096], [0.895, 3.704, 17.123], [8.466, 0.127, 17.112], [-0.473, 6.09, 17.106], [-1.853, 8.503, 17.117], [6.487, 0.554, 15.47], [5.105, 2.948, 15.47], [-3.876, 8.93, 15.47], [3.724, 5.341, 15.47], [0.269, 1.751, 15.47], [2.342, 7.734, 15.47], [-1.112, 4.144, 15.47], [-2.494, 6.537, 15.47], [8.72, 1.843, 15.128], [7.338, 4.236, 15.128], [3.884, 0.647, 15.128], [5.956, 6.63, 15.128], [2.502, 3.04, 15.128], [4.574, 9.023, 15.128], [1.12, 5.433, 15.128], [-0.261, 7.826, 15.128], [2.611, 9.485, 13.409], [6.756, 2.305, 13.409], [-2.224, 8.288, 13.409], [5.375, 4.698, 13.409], [1.92, 1.109, 13.409], [3.993, 7.092, 13.409], [0.539, 3.502, 13.409], [-0.843, 5.895, 13.409], [-0.683, 1.201, 13.064], [-2.064, 3.594, 13.064], [5.535, 0.005, 13.064], [-3.446, 5.988, 13.064], [4.153, 2.398, 13.064], [-4.828, 8.381, 13.064], [2.771, 4.791, 13.064], [1.39, 7.184, 13.064], [4.262, 8.843, 11.38], [8.408, 1.663, 11.38], [-0.573, 7.646, 11.38], [7.026, 4.056, 11.38], [3.572, 0.467, 11.38], [5.644, 6.45, 11.38], [2.19, 2.86, 11.38], [0.808, 5.253, 11.38], [0.968, 0.559, 11.035], [-0.413, 2.952, 11.035], [1.659, 8.935, 11.035], [-1.795, 5.345, 11.035], [5.804, 1.756, 11.035], [-3.177, 7.738, 11.035], [4.422, 4.149, 11.035], [3.041, 6.542, 11.035], [5.914, 8.2, 9.303], [10.059, 1.021, 9.303], [1.078, 7.004, 9.303], [8.677, 3.414, 9.303], [-0.304, 9.397, 9.303], [7.295, 5.807, 9.303], [3.841, 2.218, 9.303], [2.459, 4.611, 9.303], [-2.907, 9.489, 8.978], [1.238, 2.31, 8.978], [3.31, 8.293, 8.978], [-0.144, 4.703, 8.978], [7.455, 1.114, 8.978], [-1.526, 7.096, 8.978], [6.074, 3.507, 8.978], [4.692, 5.9, 8.978], [-3.489, 7.558, 7.333], [0.656, 0.379, 7.333], [2.729, 6.362, 7.333], [-0.725, 2.772, 7.333], [1.347, 8.755, 7.333], [-2.107, 5.165, 7.333], [5.492, 1.576, 7.333], [4.11, 3.969, 7.333], [-1.256, 8.847, 7.043], [2.889, 1.668, 7.043], [4.961, 7.651, 7.043], [1.507, 4.061, 7.043], [9.106, 0.471, 7.043], [0.126, 6.454, 7.043], [7.725, 2.864, 7.043], [6.343, 5.258, 7.043]]}}], "notes_on_the_results": {"notes": ["in the first cell, the atoms of the sheet's lowest plane lie from 1.72 to 2.34 Å over the contact's top plane, and the barriers are means over places that differ by up to 0.38 eV", "the sheet is bound by over 2 J/m², so mixed states probably fill its gap, and the barriers only say where the free sheet's edges would lie"]}, "run_times": ["starting structure from the learned potential PET-MAD, 2 runs (107 to 123 atoms): 94 to 106 s each on 16 vCPUs (AMD EPYC).", "r²SCAN+rVV10 relaxation in our DFT code, 2 runs (107 to 123 atoms): 1,574 to 3,310 s each on 60 vCPUs (AMD EPYC, Intel Xeon).", "r²SCAN+rVV10 single point in our DFT code, 2 runs (107 to 123 atoms): 364 to 429 s each on 60 vCPUs (AMD EPYC, Intel Xeon).", "r²SCAN+rVV10 single points on the whole and its two parts in our DFT code, 2 runs (107 to 123 atoms): 147 to 281 s each on 60 vCPUs (AMD EPYC, Intel Xeon)."]}